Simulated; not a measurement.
{"formula": "Zr3Mo4", "space_group": "I4/mmm", "property": "plasma frequency and Fermi velocity", "method": {"name": "r²SCAN", "program": "The DFT code and BoltzTraP2 26.3.1", "known_error": "In our tests on 28 metals, its plasma frequencies missed the measured ones by 13% in the median and were mostly too high, most of all in the magnets Fe and FeSn, at 1.7 and 2.6 times the measured."}, "notes": ["BoltzTraP2 interpolated the bands from 416 irreducible k-points. The sums over the Fermi surface are at 300 K, without spin–orbit coupling. The plasma frequency is Drude's, unscreened. All electrons are taken to have one mean free path λ, which isn't calculated. Correlations that make electrons heavier are left out."], "structure": {"cell": {"a": 3.222, "c": 24.826}, "sites": [["Zr", "2a", 0, 0, 0], ["Zr", "4e", 0, 0, 0.295], ["Mo", "4e", 0, 0, 0.131], ["Mo", "4e", 0, 0, 0.426]], "relaxed_in": "r²SCAN", "starting_structure": "a calculated one from the Alexandria database"}, "values": {"plasma_frequency_eV": 4.74, "rms_fermi_velocity_1e5_m_per_s": 4.29, "resistivity_times_mean_free_path_1e-16_ohm_m2": 10.6, "lowest_plasma_frequency_eV": 3.7, "highest_plasma_frequency_eV": 5.18, "resistivity_times_mean_free_path_along_best_axis_1e-16_ohm_m2": 8.52, "resistivity_times_mean_free_path_along_worst_axis_1e-16_ohm_m2": 20.3}, "ground_state": {"method": "r²SCAN", "program": "dft", "energy_above_hull_meV_per_atom": 96, "magnetic_order": "none"}, "notes_on_the_results": {"notes": ["The plasma frequency is 5.18 eV in the ab plane and 3.70 along c, with a root mean square of 4.74. On their own k-mesh, these sums have 0.86 states per eV and atom at the Fermi level.", "The resistivity times λ is 8.52 × 10⁻¹⁶ Ω m² in the ab plane and 20.3 along c, with a harmonic mean of 10.6."]}, "run_times": {"this_property": ["r²SCAN single point with band energies, 2 runs (7 atoms, 324 k-points): 12 s (bands at 72 k-points) and 15 s (bands at 157 k-points) on 4 vCPUs (AMD EPYC).", "r²SCAN single point with band energies, 3 runs (7 atoms, 324 k-points): from 7 s (bands at 416 k-points) to 13 s (bands at 320 k-points) on 16 vCPUs (AMD EPYC), summing to 28 s.", "BoltzTraP2, band interpolation and Boltzmann transport, 3 runs (7 atoms, 8 bands): from 7 s (72 irreducible k-points) to 10 s (416 irreducible k-points) on 4 vCPUs (AMD EPYC), summing to 26 s.", "Together these used 11 vCPU-minutes."]}}